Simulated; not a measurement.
{"formula": "Sc3Pd2Au2", "space_group": "C2/m", "property": "Mössbauer parameters", "of": {"nucleus": "197Au"}, "method": {"name": "r²SCAN", "program": "dft", "known_error": "Those of linear gold(I) were 11 to 38% too small, and those of square-planar gold(III) up to 1.9 mm/s off, most of all where the measured one is near zero."}, "notes": ["Spin–orbit coupling is left out, which can move the gradients at and beside Au. In our tests it moved some heavy elements' by next to nothing, and Bi's in Bi₂Se₃ by over half.", "The line was fitted to shifts from −1.47 to +2.45 mm/s, so one outside that range may be further off."], "values": {"sites": {"Au": {"isomer_shift_mm_per_s": null, "quadrupole_splitting_mm_per_s": -1.11, "Vzz_1e21_V_per_m2": -9.67, "asymmetry": 0.7, "Vzz_axis": "at 89° to its shortest bond (to Sc)"}}}, "structure": {"cell": {"a": 9.024, "b": 4.275, "c": 6.694, "beta": 101.57}, "sites": [["Sc", "2a", 0, 0, 0], ["Sc", "4i", 0.3941, 0, 0.2996], ["Pd", "4i", 0.1316, 0, 0.4264], ["Au", "4i", 0.3081, 0, 0.864]], "relaxed_in": "r²SCAN", "starting_structure": "a calculated one from the Alexandria database"}, "ground_state": {"method": "r²SCAN", "program": "dft", "energy_above_hull_meV_per_atom": 93, "magnetic_order": "none"}, "notes_on_the_results": {"notes": ["The parameters are for atoms at rest. Velocities are for the γ ray of 77.3 keV. The splitting has the sign of eQVzz, for the ground level's tabulated quadrupole moment Q of +547 mb (Stone, IAEA, INDC(NDS)-0833, 2021).", "At Au the isomer shift comes out as +5.29 mm/s.", "By Löwdin's projections in the DFT code, Au's d orbitals hold 9.59 electrons, and dxy + dx²−y² − (dxz + dyz)/2 − dz² is −0.01, with z along the axis of Vzz. These counts move charge from anions to cations, so they compare only between sites with like neighbours, and to about 0.03 electron. A positive imbalance makes Vzz more positive, but uneven p orbitals, which aren't counted, often outweigh it.", "The isomer shift is against a source in Pt, from the density at the nucleus by a straight line that is fitted to the measured shifts of 12 sites. It misses those by nearly a fifth of their range, so the shift isn't given as a value."]}, "run_times": {"this_property": ["r²SCAN single point with electric field gradients (7 atoms, 3,402 k-points): 87 s on 16 vCPUs (Intel Xeon).", "r²SCAN single point with electric field gradients on a coarser k-mesh as a check (7 atoms, 1,600 k-points): 1.9 min on 4 vCPUs (Intel Xeon).", "r²SCAN single point (7 atoms, 784 k-points): 15 s on 16 vCPUs (Intel Xeon).", "Together these used 35 vCPU-minutes."]}}